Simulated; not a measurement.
{"material": "amorphous SiO₂/largely crystalline HfO₂ with an oxide layer of 50% B and 50% Sc", "family": "dipole layers between amorphous silica and largely crystalline hafnia", "design": {"dopant": "B", "codopant": "Sc", "share": 50}, "added_cations_1e14_per_cm2": {"B": 3.63, "Sc": 3.63}, "method": "Learned potentials made this structure. NEP89 quenched the two films, and PET-MAD relaxed them, and then, with every mass set to 25 u, melted the middle of the stack at 5000 K, held it at 3200 K for 4.5 ps, cooled it to 1400 K in 9 ps and then to 100 K, and relaxed it. r²SCAN at 500 eV (PAW, Γ point, dipole correction) then relaxed it for up to 12 steps, towards 0.12 eV/Å. Atoms tagged 0 stayed where the potentials put them, and those tagged 2 moved as one body. The undoped stacks' and crystalline oxides' values were calculated beforehand in the DFT code, with the same PAW files. A threshold shift is the vacuum step of a blank, which is the same stack with a layer of HfO₂, less this stack's.", "check_against_measurements": "This method missed its check: for six elements, differences between mean shifts were 0.32 V off, where 0.25 was allowed and predicting no change gives 0.44. That supports a large change's direction, and not its size. The other quantities are unchecked. No measured shift was compared for B. Measured with Sc alone, in other stacks: −0.05 V for a whole film of its oxide, with fixed charge taken out (Adachi et al., ECS Transactions 11(4), 157, 2007).", "limits": "There is no silicon channel, gate metal or fixed charge, and the layer was put at the interface by hand. The potentials have no explicit long-range electrostatics. PET-MAD's energies favour large dipoles more than r²SCAN's do, so it probably exaggerates differences between layers. The slab's free faces can set its gap. The melt's height is fixed by an assumed volume for each oxide, which the added thickness mostly repeats.", "note": "This is one small glass. Its step scatters from glass to glass by 0.6 to 1.2 V, depending on the layer, so only the mean of many is a prediction. A state's shares are as the DFT code divides it among the atoms, and another division would give other shares.", "zero_of_the_shifts": "The blank only adds HfO₂ to HfO₂, which should shift nothing, yet its vacuum step lies 0.26 ± 0.05 V from that of the stack with no layer, for an unknown cause. So the zero of these shifts is unsure by about that much, and those from the blank were mostly more negative than the measured ones. This layer's mean shift is negative from the blank and positive from the stack with no layer, so the calculation doesn't show which way it moves a threshold.", "threshold_shift_of_all_cells_V": {"mean": -0.208, "standard_error": 0.075, "cells": 126, "mean_from_the_stack_with_no_layer": 0.061}, "r2SCAN": {"vacuum_step_hafnia_less_silica_eV": -1.47, "slab_gap_eV": 4.381, "highest_filled_state_shares": {"O": 0.95, "Si": 0.04, "Hf": 0.0, "Sc": 0.02, "B": 0.0}, "lowest_empty_state_shares": {"O": 0.28, "Si": 0.0, "Hf": 0.19, "Sc": 0.52, "B": 0.01}, "threshold_shift_V": -0.321, "largest_force_left_eV_per_angstrom": 0.047, "dopants": {"B": {"effective_coordination_number": 2.98, "oxygen_bond_angstrom": 1.371, "share_of_its_oxygens_on_Si": 0.42, "share_of_its_oxygens_on_Hf": 0.42}, "Sc": {"effective_coordination_number": 4.88, "oxygen_bond_angstrom": 2.076, "share_of_its_oxygens_on_Si": 0.27, "share_of_its_oxygens_on_Hf": 0.67}}, "Si_O_Si_bridges": 43, "oxygens_on_one_Si": 10, "O_O_bonds": 0}, "structure_from_the_learned_potentials": {"cell_angstrom": [10.5, 10.5, 29.0], "elements": "O O Si O Si O Si O O O O Si O Si O O Si O O O O O O Si O O O O Si O O O Si Si Si O O Si O O Si O Si O O Si Si O O Si O Si Si O Si Si O O O O O O O O O O O Si O O Si Si Hf O O Hf O Hf Hf O O O O O O Hf O Hf O O O O O Hf Hf O Hf Hf O O Hf Hf O O Hf Hf Hf O O Hf O Hf O O O O O O Hf Hf O O O Hf O Hf O O O O O O O O O O O O Hf O O O Hf Hf O Sc B O O Sc O O O Sc B O O O B O Sc B O O", "tags": "11100011000100101010111111001111011110100100110001010000101110011011010122222211221222221121222212211121121121211122221212121121112111112112112111111111111111111111", "positions_angstrom": [[7.55, 3.994, 10.901], [3.501, 6.368, 9.767], [0.473, 6.332, 11.123], [10.055, 2.446, 9.174], [4.059, 4.326, 6.224], [10.076, 6.903, 8.015], [2.852, 6.981, 13.037], [8.182, 1.695, 12.349], [9.13, 8.247, 6.137], [6.52, 6.773, 7.978], [8.006, 0.011, 6.069], [3.996, 7.844, 10.282], [5.602, 4.932, 6.158], [1.937, 6.441, 5.916], [1.106, 7.333, 9.977], [5.473, 0.71, 6.806], [3.973, 4.831, 15.075], [7.048, 4.171, 8.21], [7.174, 7.1, 12.295], [9.766, 10.467, 7.922], [8.924, 0.318, 10.302], [5.579, 7.929, 10.089], [3.473, 9.223, 9.54], [2.99, 0.32, 9.477], [4.976, 4.313, 9.87], [9.752, 7.127, 11.79], [3.003, 5.303, 5.378], [2.064, 6.485, 7.541], [8.962, 0.339, 11.899], [9.24, 4.048, 13.052], [2.18, 3.916, 9.672], [3.623, 5.822, 13.833], [3.913, 1.186, 6.65], [8.36, 7.907, 11.555], [6.467, 3.643, 9.706], [5.505, 0.155, 12.093], [1.601, 6.289, 12.307], [9.46, 9.825, 6.432], [6.191, 2.071, 10.101], [7.665, 1.368, 8.263], [1.809, 9.397, 6.173], [8.114, 7.895, 9.952], [6.841, 5.403, 7.155], [6.835, 9.361, 8.182], [8.362, 9.375, 12.279], [0.681, 3.381, 10.157], [6.793, 7.977, 9.037], [0.389, 10.054, 5.648], [3.007, 0.001, 5.94], [5.195, 1.49, 11.259], [3.948, 2.685, 5.931], [3.524, 4.779, 9.286], [1.074, 7.456, 8.376], [0.328, 6.162, 5.611], [9.141, 1.09, 8.938], [9.542, 6.713, 6.489], [1.525, 0.31, 10.193], [3.537, 4.511, 7.704], [3.828, 1.254, 10.464], [4.928, 2.681, 12.343], [0.049, 4.857, 10.556], [3.166, 1.264, 8.096], [1.465, 8.93, 7.736], [2.679, 4.244, 15.853], [3.68, 7.902, 11.931], [2.218, 7.992, 5.411], [10.488, 0.326, 12.423], [7.998, 3.334, 12.349], [8.254, 5.712, 6.375], [1.022, 2.479, 11.461], [6.946, 0.243, 7.312], [1.363, 0.89, 11.752], [9.763, 8.847, 23.185], [2.759, 2.35, 21.616], [8.008, 4.754, 23.612], [8.012, 0.94, 22.097], [9.757, 2.352, 21.613], [4.51, 0.94, 22.1], [4.726, 5.112, 18.203], [7.988, 1.382, 19.893], [2.76, 7.598, 21.6], [1.011, 9.992, 23.617], [7.806, 9.02, 19.41], [8.014, 9.996, 23.618], [9.761, 5.07, 21.797], [6.262, 8.849, 23.189], [6.26, 10.325, 21.808], [1.013, 6.186, 22.08], [7.989, 5.483, 16.409], [6.571, 4.005, 18.705], [4.508, 9.995, 23.622], [1.386, 8.758, 19.027], [9.766, 7.598, 21.597], [2.762, 3.603, 23.198], [6.26, 3.606, 23.193], [8.009, 2.31, 23.569], [2.732, 1.981, 19.386], [9.759, 3.604, 23.195], [9.762, 10.324, 21.801], [9.705, 6.813, 17.908], [4.574, 10.126, 17.119], [8.148, 5.326, 18.401], [4.512, 2.308, 23.573], [4.182, 3.286, 18.787], [6.074, 7.936, 19.453], [1.011, 0.939, 22.095], [9.819, 2.225, 19.411], [0.902, 6.52, 20.042], [1.011, 7.55, 23.556], [9.889, 7.967, 19.496], [1.011, 4.748, 23.613], [1.219, 4.614, 17.041], [4.658, 10.429, 15.228], [4.247, 8.713, 19.083], [6.261, 5.071, 21.792], [8.014, 7.556, 23.551], [6.256, 2.351, 21.613], [2.763, 5.068, 21.799], [2.696, 7.341, 19.483], [8.012, 6.189, 22.078], [2.897, 8.865, 16.489], [4.512, 4.752, 23.614], [8.094, 6.541, 20.003], [2.761, 8.847, 23.188], [0.948, 1.1, 19.979], [7.915, 10.108, 17.717], [1.007, 2.305, 23.57], [4.555, 6.264, 19.938], [0.505, 1.021, 16.337], [6.163, 0.902, 17.809], [6.263, 7.601, 21.599], [4.898, 5.584, 16.198], [9.494, 4.076, 19.041], [2.876, 0.606, 17.902], [8.245, 8.785, 16.265], [9.868, 9.698, 18.218], [4.514, 7.555, 23.551], [6.31, 6.488, 18.104], [6.109, 2.168, 19.396], [2.761, 10.323, 21.804], [0.232, 5.719, 15.61], [4.521, 1.088, 20.037], [4.511, 6.187, 22.078], [1.215, 9.976, 17.379], [2.612, 8.181, 14.168], [6.684, 7.199, 16.11], [10.081, 1.967, 16.585], [10.18, 3.27, 16.136], [2.708, 5.834, 18.051], [9.154, 4.682, 14.891], [0.787, 8.647, 15.719], [6.112, 8.863, 17.402], [1.309, 3.104, 18.419], [9.65, 7.423, 15.919], [2.125, 8.491, 15.42], [6.811, 3.613, 13.471], [8.261, 6.836, 14.413], [9.059, 1.631, 17.501], [7.132, 7.197, 13.656], [2.557, 0.437, 12.735], [4.161, 9.975, 13.36], [5.488, 3.262, 13.421], [4.725, 3.544, 14.505], [6.013, 7.607, 14.307]]}, "structure_after_r2SCAN": {"cell_angstrom": [10.5, 10.5, 29.0], "elements": "O O Si O Si O Si O O O O Si O Si O O Si O O O O O O Si O O O O Si O O O Si Si Si O O Si O O Si O Si O O Si Si O O Si O Si Si O Si Si O O O O O O O O O O O Si O O Si Si Hf O O Hf O Hf Hf O O O O O O Hf O Hf O O O O O Hf Hf O Hf Hf O O Hf Hf O O Hf Hf Hf O O Hf O Hf O O O O O O Hf Hf O O O Hf O Hf O O O O O O O O O O O O Hf O O O Hf Hf O Sc B O O Sc O O O Sc B O O O B O Sc B O O", "tags": "11100011000100101010111111001111011110100100110001010000101110011011010122222211221222221121222212211121121121211122221212121121112111112112112111111111111111111111", "positions_angstrom": [[7.484, 4.009, 10.889], [3.463, 6.397, 9.734], [0.338, 6.318, 11.075], [10.055, 2.446, 9.174], [4.059, 4.326, 6.224], [10.076, 6.903, 8.015], [2.704, 7.002, 12.905], [8.191, 1.737, 12.349], [9.13, 8.247, 6.137], [6.52, 6.773, 7.978], [8.006, 0.011, 6.069], [3.96, 7.877, 10.227], [5.602, 4.932, 6.158], [1.937, 6.441, 5.916], [1.025, 7.345, 9.981], [5.473, 0.71, 6.806], [3.716, 4.89, 14.839], [7.048, 4.171, 8.21], [6.94, 7.278, 12.133], [9.766, 10.467, 7.922], [8.906, 0.332, 10.306], [5.541, 7.954, 10.044], [3.456, 9.259, 9.497], [2.973, 0.348, 9.476], [4.95, 4.346, 9.869], [9.603, 7.066, 11.792], [3.003, 5.303, 5.378], [2.064, 6.485, 7.541], [8.958, 0.366, 11.898], [9.161, 4.193, 12.971], [2.155, 3.948, 9.676], [3.594, 5.819, 13.518], [3.913, 1.186, 6.65], [8.283, 7.953, 11.528], [6.424, 3.652, 9.683], [5.519, 0.168, 12.065], [1.458, 6.26, 12.247], [9.46, 9.825, 6.432], [6.144, 2.084, 10.069], [7.665, 1.368, 8.263], [1.809, 9.397, 6.173], [8.125, 7.934, 9.922], [6.841, 5.403, 7.155], [6.835, 9.361, 8.182], [8.356, 9.4, 12.288], [0.661, 3.385, 10.145], [6.793, 7.977, 9.037], [0.389, 10.054, 5.648], [3.007, 0.001, 5.94], [5.176, 1.506, 11.256], [3.948, 2.685, 5.931], [3.498, 4.8, 9.279], [1.074, 7.456, 8.376], [0.328, 6.162, 5.611], [9.141, 1.09, 8.938], [9.542, 6.713, 6.489], [1.5, 0.334, 10.166], [3.537, 4.511, 7.704], [3.797, 1.285, 10.477], [4.959, 2.7, 12.354], [-0.032, 4.844, 10.488], [3.166, 1.264, 8.096], [1.465, 8.93, 7.736], [2.314, 4.357, 15.455], [3.541, 7.958, 11.848], [2.218, 7.992, 5.411], [10.48, 0.336, 12.413], [7.978, 3.366, 12.314], [8.254, 5.712, 6.375], [1.011, 2.489, 11.454], [6.946, 0.243, 7.312], [1.356, 0.89, 11.735], [9.123, 9.095, 22.923], [2.12, 2.598, 21.354], [7.368, 5.002, 23.349], [7.372, 1.188, 21.834], [9.118, 2.6, 21.351], [3.87, 1.188, 21.837], [4.187, 5.335, 17.984], [7.375, 1.615, 19.633], [2.12, 7.846, 21.338], [0.371, 10.24, 23.355], [7.281, 9.277, 19.174], [7.374, 10.244, 23.355], [9.122, 5.319, 21.535], [5.622, 9.097, 22.927], [5.62, 10.573, 21.545], [0.373, 6.434, 21.817], [7.354, 5.595, 16.193], [5.981, 4.251, 18.499], [3.868, 10.244, 23.36], [0.807, 8.959, 18.692], [9.126, 7.846, 21.335], [2.122, 3.851, 22.936], [5.621, 3.855, 22.931], [7.369, 2.558, 23.306], [2.119, 2.211, 19.12], [9.12, 3.852, 22.933], [9.123, 10.573, 21.539], [8.972, 7.151, 17.66], [4.043, 10.322, 17.003], [7.578, 5.551, 18.169], [3.873, 2.556, 23.311], [3.596, 3.504, 18.522], [5.555, 8.16, 19.216], [0.371, 1.187, 21.833], [9.196, 2.446, 19.15], [0.292, 6.77, 19.767], [0.371, 7.798, 23.293], [9.3, 8.259, 19.235], [0.372, 4.996, 23.351], [0.834, 4.736, 16.657], [4.323, 10.533, 15.129], [3.689, 8.92, 18.847], [5.621, 5.32, 21.529], [7.374, 7.804, 23.288], [5.616, 2.599, 21.35], [2.123, 5.316, 21.537], [2.094, 7.542, 19.192], [7.372, 6.437, 21.815], [2.432, 9.031, 16.314], [3.873, 5.0, 23.351], [7.424, 6.782, 19.766], [2.121, 9.095, 22.925], [0.335, 1.354, 19.727], [7.372, 10.368, 17.46], [0.367, 2.553, 23.308], [3.94, 6.481, 19.678], [-0.11, 1.183, 15.999], [5.603, 1.133, 17.598], [5.623, 7.849, 21.336], [4.424, 5.798, 15.989], [8.892, 4.299, 18.854], [2.274, 0.841, 17.627], [7.723, 9.056, 15.997], [9.329, 9.986, 17.955], [3.875, 7.803, 23.288], [5.752, 6.723, 17.86], [5.49, 2.412, 19.153], [2.121, 10.571, 21.542], [-0.307, 5.942, 15.518], [3.896, 1.315, 19.772], [3.872, 6.435, 21.816], [0.677, 10.192, 17.055], [2.349, 8.087, 14.096], [6.182, 7.433, 15.907], [9.518, 2.161, 16.306], [9.676, 3.464, 15.884], [2.144, 6.02, 17.74], [8.62, 4.86, 14.74], [0.383, 8.814, 15.397], [5.617, 9.074, 17.219], [0.738, 3.328, 18.118], [9.178, 7.719, 15.684], [1.742, 8.586, 15.222], [6.812, 3.648, 13.5], [7.762, 7.048, 14.305], [8.475, 1.865, 17.21], [6.738, 7.484, 13.458], [2.551, 0.376, 12.673], [4.18, 9.88, 13.29], [5.47, 3.314, 13.434], [4.673, 3.65, 14.485], [5.613, 8.015, 14.02]]}, "run_times": ["melt and quench of 2 cells with the learned potential PET-MAD, 64 runs (164 atoms): 2,344 to 6,112 s each on 4 vCPUs (AMD EPYC, Intel Xeon).", "r²SCAN relaxation, 128 runs (164 atoms): 100 to 1,274 s each on 16 vCPUs (AMD EPYC, Intel Xeon).", "HSE06 single point, 4 runs (164 atoms): 484 to 896 s each on 16 vCPUs (AMD EPYC, Intel Xeon)."]}